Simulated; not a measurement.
{"formula": "GeSe", "space_group": "Pnma", "property": "point defect", "of": {"defect": "Br on Se's site"}, "method": {"name": "r²SCAN+rVV10 supercell at one k-point, searched from several starting structures in PBEsol, corrected for its size, and set against HSE06's band edges, with the energies of the states that are stable or nearly so from a larger supercell of 96 atoms", "program": "VASP 6.6.1, with our DFT code for the band edges and the permittivity, and pydefect 0.10.1 for the correction", "known_error": "Twenty donors' levels were 0.15 eV from measured ones on average, but the seven deeper than 0.1 eV were 0.4 off and the worst 1.4; formation energies were 0.5 eV off for Schottky and Frenkel pairs, nearly all in halides, and a like calculation of neutral oxygen vacancies was 0.8 eV off; those tests had no larger supercell."}, "notes": ["Charges from +1 to −1 were calculated, in a supercell of 48 atoms whose images lie 9.9 Å apart. There, at one mean-value k-point, away from Γ, VASP relaxed eleven defect structures with PBEsol, and then, with r²SCAN+rVV10, the best at each charge that the defect held. A relaxation stops, often at its first step in the second functional, once it is predicted to gain under 4 meV more in the first or 8 meV in the second, and that gain is counted. One that runs out of steps may have up to 50 meV left. The size correction (after Kumagai and Oba) uses a static permittivity of 17 to 22 by axis.", "Br₂ is taken as no richer than at 1000 K and 1 bar, and all else is at 0 K.", "Only the nearest neighbours are listed, so longer bonds may be left out.", "The remaining notes are on the crystal's structure and ground state.", "A real form can lie above another if it is made at high pressure or temperature. DFT can also misrank two forms, as r²SCAN puts rutile above anatase, and hcp Co above bcc."], "caution": "The crystal's structure or ground state is in some doubt; see the notes after the results.", "values": {"host_band_gap_eV": 1.36, "stable_charges": [1, -1], "transition_levels": [{"charges": "+1/-1", "above_valence_band_eV": 1.22, "below_conduction_band_eV": 0.14}], "formation_energy_with_fermi_level_at_valence_band_top_eV": {"+1": 0.37, "-1": 2.81}, "formation_energy_with_fermi_level_in_mid_gap_eV": 1.05, "growth_for_these_energies": {"favours_the_defect": "most", "chemical_potentials_from_elements_at_0_K_eV": {"Br": -1.08, "Se": -0.45}, "in_equilibrium_with": ["the phases into which the crystal would decompose, in its place", "Br₂ gas at 1000 K and 1 bar", "elemental Ge"]}}, "structure": {"cell": {"a": 10.957, "b": 3.798, "c": 4.547}, "sites": [["Ge", "4c", 0.1242, 0.25, 0.1164], ["Se", "4c", 0.3518, 0.25, 0.9896]], "relaxed_in": "r²SCAN+rVV10", "starting_structure": "a measured one from the Crystallography Open Database"}, "ground_state": {"method": "r²SCAN+rVV10", "program": "our DFT code", "energy_above_hull_meV_per_atom": 29, "magnetic_order": "none"}, "notes_on_the_results": {"notes": ["Aligned by the mean electrostatic potential, HSE06's valence-band top lies 0.13 eV below r²SCAN+rVV10's, and its conduction-band bottom 0.20 eV above r²SCAN+rVV10's, whose gap is 1.02 eV with the supercell's settings. Unless it is said below, a deep level stays put while those edges move, so its depth changes by that edge's shift.", "With r²SCAN+rVV10, VASP also relaxed the states that are stable or nearly so in a larger supercell, of 96 atoms whose images lie 14.2 Å apart, and corrected them likewise. That changed their energies by +0.02 eV at +1, +0.04 eV at 0 and +0.16 eV at −1. The results include those changes, while the structures and any other state's energy are the first cell's. Counting from the valence-band top, the first cell alone gave (+1/−1) at 1.15 eV.", "The level (+1/−1) takes more than one electron at once (negative U), and there the charge 0 lies 0.13 eV higher by a hydrogen-like estimate.", "At a charge of +1, it has 3 Ge at 2.64 to 3.19 Å, where Se had 3 Ge at 2.56 Å, and one Ge atom has moved 0.8 Å away from the defect's site. At a charge of −1, it has 2 Ge at 2.57 to 3.09 Å, where Se had 3 Ge at 2.56 Å, and 2 Ge atoms have moved 0.7 to 0.8 Å away from the defect's site.", "These energies put the crystal 13 meV per atom above its competing phases of other formulas, which is within the functional's error, so it is taken as level with them, which narrows the chemical potentials' range or fixes them.", "The remaining notes are on the crystal's structure and ground state.", "The crystal lies 29 meV per atom above another structure of this formula, one from Alexandria in space group R-3m.", "At its size, the gap in r²SCAN+rVV10 is typically 20 to 40% too narrow, by our tests, and can be under half the real one."]}, "run_times": {"this_property": ["Our DFT code, r²SCAN single point, 2 runs (8 atoms): 8 s (60 k-points) and 13 s (210 k-points) on 4 vCPUs (AMD EPYC).", "Our DFT code, r²SCAN single point with band energies, 3 runs (8 atoms): from 5 s (120 k-points, bands at 4 k-points) to 14 s (60 k-points, bands at 84 k-points) on 4 vCPUs (AMD EPYC), summing to 28 s.", "Our DFT code, HSE06 single point with band energies (8 atoms, 108 k-points, bands at 6 k-points): 1.9 min on 16 vCPUs (AMD EPYC).", "Our DFT code, r²SCAN DFPT Γ-point phonons, permittivity and Born charges with their ground state (8 atoms, 120 k-points, 576-point k-mesh for the density and further k-points of its own for the field's response): 93 s on 16 vCPUs (AMD EPYC).", "pydefect, finite-size charge corrections, 12 runs: 2 to 3 s each on 4 vCPUs (AMD EPYC), summing to 25 s.", "Its runs, timed or not, include those on the perfect crystal, and any on an element, but not those behind its hull of competing phases."]}}